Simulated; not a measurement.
{"series": "added S, on bare Ni(100)", "what_changes": "the coverage", "about": "These values are gathered from the members' own records, and the series may have further members that aren't given here. A pair of members is compared in the methods that have both. The methods disagree on it if two put it in opposite orders, each by more than any stated margin, and it's otherwise too close to tell if one is within that margin. Signs are counted likewise. A percentage is null where the mean size is within the margin. Agreement between methods doesn't show that they're right.", "quantities": [{"quantity": "the mean energy of 1/2 S₂(g) → S(surface), in eV", "methods_and_checks": ["r²SCAN+rVV10, on the lowest structures that a search on learned potentials and DFT's relaxations found. A mean or a change counts from the starting surface. The cell keeps the untreated lattice, so a modified layer can be strained. Energies have no zero-point, thermal or spin–orbit terms, and none is a barrier. Against measurements, r²SCAN+rVV10 overbound atoms on metals by a mean 12% of their bonds (28% for halogens), where RPBE erred by 5%, and its shifts of levels were off by 38%. Both missed our marks."], "members": [{"member": "1.0 per nm², or 1/16 for each (1×1) cell of the unreconstructed face", "note": "The added atoms lie on the surface, and break none of its back bonds. Its own record lists a doubt.", "r²SCAN+rVV10": -3.76, "RPBE": -3.05, "rev-vdW-DF2": -3.56}, {"member": "4.2 per nm², or 1/4 for each (1×1) cell of the unreconstructed face", "note": "The added atoms lie on the surface, and break none of its back bonds. Its own record lists a doubt.", "r²SCAN+rVV10": -3.77, "RPBE": -2.97, "rev-vdW-DF2": -3.55}, {"member": "8.3 per nm², or 1/2 for each (1×1) cell of the unreconstructed face", "note": "The added atoms lie on the surface, and break none of its back bonds. Its own record lists a doubt.", "r²SCAN+rVV10": -3.3, "RPBE": -2.5, "rev-vdW-DF2": -3.14}, {"member": "12.5 per nm², or 3/4 for each (1×1) cell of the unreconstructed face", "note": "Back bonds broken in the cell: 12. Added atoms that lie beneath a neighbour: 3. Atoms other than H, N, O, S and halogens that lie over 1.2 Å from the starting places that they best match: 3 Ni (up to 1.9 Å; 3 lifted by over 1.5 Å, and at most 1.9). Its own record lists a doubt.", "r²SCAN+rVV10": -2.54, "RPBE": -1.81, "rev-vdW-DF2": -2.43}, {"member": "16.7 per nm², or 1 for each (1×1) cell of the unreconstructed face", "note": "Back bonds broken in the cell: 62. Added atoms that lie beneath a neighbour: 8. Atoms other than H, N, O, S and halogens that lie over 1.2 Å from the starting places that they best match: 16 Ni (up to 2.6 Å; 8 lifted by over 1.5 Å, and at most 2.0). With so many moved, another matching of the atoms could give far fewer broken and new bonds. New bonds among the surface's own atoms: 12 Ni–Ni. Its own record lists a doubt.", "r²SCAN+rVV10": -2.34, "RPBE": -1.66, "rev-vdW-DF2": -2.26}], "agreement": {"margin": 0.03, "all methods": {"on_each_member's_sign": {"agree": 5, "disagree": 0}, "on_each_pair's_order": {"agree": 9, "disagree": 0, "too_close_to_tell": 1}}, "RPBE against r²SCAN+rVV10": {"on_each_member's_sign": {"agree": 5, "disagree": 0}, "on_each_pair's_order": {"agree": 9, "disagree": 0, "too_close_to_tell": 1}, "mean_difference": 0.744, "mean_absolute_difference_as_percent_of_the_mean_size": 23.7, "mean_absolute_difference_in_changes_between_members_as_percent_of_their_mean_size": 8.1}, "rev-vdW-DF2 against r²SCAN+rVV10": {"on_each_member's_sign": {"agree": 5, "disagree": 0}, "on_each_pair's_order": {"agree": 9, "disagree": 0, "too_close_to_tell": 1}, "mean_difference": 0.154, "mean_absolute_difference_as_percent_of_the_mean_size": 4.9, "mean_absolute_difference_in_changes_between_members_as_percent_of_their_mean_size": 9.1}}}, {"quantity": "the change of the work function, in eV", "methods_and_checks": [{"for": ["1.0 per nm², or 1/16 for each (1×1) cell of the unreconstructed face", "4.2 per nm², or 1/4 for each (1×1) cell of the unreconstructed face", "8.3 per nm², or 1/2 for each (1×1) cell of the unreconstructed face"], "about": "r²SCAN+rVV10, on the lowest structures that a search on learned potentials and DFT's relaxations found. A mean or a change counts from the starting surface. The cell keeps the untreated lattice, so a modified layer can be strained. Energies have no zero-point, thermal or spin–orbit terms, and none is a barrier. Against measurements, r²SCAN+rVV10 overbound atoms on metals by a mean 12% of their bonds (28% for halogens), where RPBE erred by 5%, and its shifts of levels were off by 38%. Both missed our marks."}, {"for": ["12.5 per nm², or 3/4 for each (1×1) cell of the unreconstructed face", "16.7 per nm², or 1 for each (1×1) cell of the unreconstructed face"], "about": "r²SCAN+rVV10, on the lowest structures that a search on learned potentials and DFT's relaxations found. A mean or a change counts from the starting surface. The cell keeps the untreated lattice, so a modified layer can be strained. Energies have no zero-point, thermal or spin–orbit terms, and none is a barrier. Against measurements, r²SCAN+rVV10 overbound atoms on metals by a mean 12% of their bonds (28% for halogens), where RPBE erred by 5%, and its shifts of levels were off by 38%. Both missed our marks. A rebuilt layer's shift of levels depends on the structure that its search ended in, which all the methods share. In 76 such layers a second search moved it by a mean 22% (0.24 eV) in r²SCAN+rVV10, and by up to 2 eV, with a change of sign. It moved 78 plain overlayers' shifts by a mean 4%, and seven of those by 0.05 to 0.5 eV."}], "members": [{"member": "1.0 per nm², or 1/16 for each (1×1) cell of the unreconstructed face", "note": "Its own record lists a doubt.", "r²SCAN+rVV10": 0.07, "RPBE": 0.08, "rev-vdW-DF2": 0.06}, {"member": "4.2 per nm², or 1/4 for each (1×1) cell of the unreconstructed face", "note": "Its own record lists a doubt.", "r²SCAN+rVV10": 0.27, "RPBE": 0.27, "rev-vdW-DF2": 0.19}, {"member": "8.3 per nm², or 1/2 for each (1×1) cell of the unreconstructed face", "note": "Its own record lists a doubt.", "r²SCAN+rVV10": 0.27, "RPBE": 0.2, "rev-vdW-DF2": 0.07}, {"member": "12.5 per nm², or 3/4 for each (1×1) cell of the unreconstructed face", "note": "Its own record lists a doubt.", "r²SCAN+rVV10": 0.4, "RPBE": 0.35, "rev-vdW-DF2": 0.24}, {"member": "16.7 per nm², or 1 for each (1×1) cell of the unreconstructed face", "note": "Its own record lists a doubt.", "r²SCAN+rVV10": 0.24, "RPBE": 0.22, "rev-vdW-DF2": 0.13}], "agreement": {"margin": 0.03, "RPBE against r²SCAN+rVV10": {"on_each_member's_sign": {"agree": 5, "disagree": 0}, "on_each_pair's_order": {"agree": 7, "disagree": 0, "too_close_to_tell": 3}, "mean_difference": -0.026, "mean_absolute_difference_as_percent_of_the_mean_size": 12.0, "mean_absolute_difference_in_changes_between_members_as_percent_of_their_mean_size": 30.4}, "rev-vdW-DF2 against r²SCAN+rVV10": {"on_each_member's_sign": {"agree": 5, "disagree": 0}, "on_each_pair's_order": {"agree": 6, "disagree": 0, "too_close_to_tell": 4}, "mean_difference": -0.112, "mean_absolute_difference_as_percent_of_the_mean_size": 44.8, "mean_absolute_difference_in_changes_between_members_as_percent_of_their_mean_size": 66.7}}}, {"quantity": "the energy to take off Ni(g), in eV", "methods_and_checks": ["r²SCAN+rVV10. Each value is one local removal from the lowest structure that a search found, with ligands from within 5 Å. What stays behind was only relaxed, so a value is an upper bound, and can jump by several eV between members with the atom that was within reach and how well its hole heals. All the methods share those structures, so their agreement doesn't make such a jump a trend in etching. None has been checked against a measurement. The cell keeps the untreated lattice, so a modified layer can be strained. Energies have no zero-point, thermal or spin–orbit terms, and none is a barrier."], "members": [{"member": "1.0 per nm², or 1/16 for each (1×1) cell of the unreconstructed face", "note": "Bonds cut: 8 Ni–Ni and 1 Ni–S. Its own record lists a doubt.", "r²SCAN+rVV10": 5.75, "RPBE": 4.98, "rev-vdW-DF2": 5.82}, {"member": "4.2 per nm², or 1/4 for each (1×1) cell of the unreconstructed face", "note": "Bonds cut: 8 Ni–Ni and 1 Ni–S. Its own record lists a doubt.", "r²SCAN+rVV10": 5.8, "RPBE": 4.96, "rev-vdW-DF2": 5.87}, {"member": "8.3 per nm², or 1/2 for each (1×1) cell of the unreconstructed face", "note": "Bonds cut: 8 Ni–Ni and 2 Ni–S. Its own record lists a doubt.", "r²SCAN+rVV10": 6.21, "RPBE": 5.2, "rev-vdW-DF2": 6.13}, {"member": "12.5 per nm², or 3/4 for each (1×1) cell of the unreconstructed face", "note": "Bonds cut: 6 Ni–Ni and 2 Ni–S. Its own record lists a doubt.", "r²SCAN+rVV10": 5.43, "RPBE": 4.52, "rev-vdW-DF2": 5.48}, {"member": "16.7 per nm², or 1 for each (1×1) cell of the unreconstructed face", "note": "Bonds cut: 5 Ni–Ni and 3 Ni–S. Its own record lists a doubt.", "r²SCAN+rVV10": 4.66, "RPBE": 3.88, "rev-vdW-DF2": 4.75}], "agreement": {"margin": 0.03, "all methods": {"on_each_member's_sign": {"agree": 5, "disagree": 0}, "on_each_pair's_order": {"agree": 9, "disagree": 0, "too_close_to_tell": 1}}, "RPBE against r²SCAN+rVV10": {"on_each_member's_sign": {"agree": 5, "disagree": 0}, "on_each_pair's_order": {"agree": 9, "disagree": 0, "too_close_to_tell": 1}, "mean_difference": -0.862, "mean_absolute_difference_as_percent_of_the_mean_size": 15.5, "mean_absolute_difference_in_changes_between_members_as_percent_of_their_mean_size": 17.6}, "rev-vdW-DF2 against r²SCAN+rVV10": {"on_each_member's_sign": {"agree": 5, "disagree": 0}, "on_each_pair's_order": {"agree": 10, "disagree": 0}, "mean_difference": 0.04, "mean_absolute_difference_as_percent_of_the_mean_size": 1.3, "mean_absolute_difference_in_changes_between_members_as_percent_of_their_mean_size": 10.4}}}]}